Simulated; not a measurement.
{"formula": "Ga2S3", "space_group": "I4_1md", "property": "effective masses", "method": {"name": "r²SCAN+rVV10 without spin–orbit coupling or phonons, as the bare bands' conductivity masses, averaged over each edge's carriers at 300 K", "program": "The DFT code and BoltzTraP2 26.3.1", "known_error": "In our tests against HSE06 with spin–orbit coupling, r²SCAN's mean masses were 8% off for the electrons of 12 semiconductors and 13% off for the holes of nine, which were mostly too light."}, "notes": ["A carrier's mass is the harmonic mean over directions.", "The distance to the next band is the least at one k-point, among the states within 0.1 eV of the edge.", "Spin–orbit coupling splits a degenerate valence top, and can make the holes' density-of-states mass lighter.", "The remaining notes are on the crystal's structure and ground state.", "The gap in r²SCAN+rVV10 is typically 20 to 30% too narrow, by our tests."], "caution": "The crystal's structure or ground state is in some doubt; see the notes after the results.", "structure": {"cell": {"a": 6.737, "c": 10.522}, "sites": [["Ga", "8b", 0, 0.2333, 0], ["S", "4a", 0, 0, 0.6258], ["S", "8b", 0, 0.2493, 0.2165]], "relaxed_in": "r²SCAN+rVV10", "starting_structure": "a calculated one from the Alexandria database"}, "values": {"electron_mass_mₑ": 0.51, "electron_masses_by_direction_mₑ": {"in the ab plane": 0.49, "along c": 0.55}, "electron_density_of_states_mass_mₑ": 0.96, "effective_density_of_conduction_states_at_300_K_per_cm3": 2.4e+19, "conduction_bottom_at": "Γ", "distance_to_the_next_conduction_band_eV": 0.16, "hole_mass_mₑ": 1.1, "hole_masses_by_direction_mₑ": {"in the ab plane": 0.81, "along c": 3.3}, "hole_density_of_states_mass_mₑ": 2.4, "effective_density_of_valence_states_at_300_K_per_cm3": 9.2e+19, "valence_top_at": "Γ", "distance_to_the_next_valence_band_eV": 0.0}, "ground_state": {"method": "r²SCAN+rVV10", "program": "dft", "energy_above_hull_meV_per_atom": 31, "magnetic_order": "none"}, "notes_on_the_results": {"notes": ["Two bands meet at the valence top.", "The remaining notes are on the crystal's structure and ground state.", "The crystal lies 31 meV per atom above another structure of this formula, a measured one (COD 8101056) in space group Cc."]}, "run_times": {"this_property": ["r²SCAN+rVV10 single point with band energies (10 atoms, 75 k-points, bands at 30 k-points): 14 s on 4 vCPUs (AMD EPYC).", "r²SCAN+rVV10 single point with band energies, 5 runs (10 atoms, 75 k-points): from 12 s (bands at 141 k-points) to 22 s (bands at 320 k-points) on 16 vCPUs (AMD EPYC), summing to 85 s.", "BoltzTraP2, band interpolation and Boltzmann transport (10 atoms, 5 bands, 542 irreducible k-points): 14 s on 4 vCPUs (AMD EPYC).", "Together these used 25 vCPU-minutes."]}}